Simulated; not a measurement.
{"formula": "In2Se3", "space_group": "I4_1md", "property": "lattice thermal conductivity", "of": {"temperature_K": 300}, "method": {"name": "the phonons' Boltzmann equation with three-phonon, four-phonon and isotope scattering, and wave-like tunnelling between branches, on forces from r²SCAN+rVV10", "program": "The DFT code, phono3py 4.13 and FourPhonon 1.3, with our own scripts for the force constants", "known_error": "In our test of r²SCAN near 300 K on 44 crystals that are bonded in three dimensions, it lay typically 13% above single crystals' measured values and 50% above polycrystals', and one in ten was off by a factor of 2."}, "notes": ["The conductivity is a mean over directions, for the perfect lattice as it is at 0 K, whether or not that survives to this temperature.", "The force constants were fitted to the forces in 128 randomly displaced supercells, with Born charges found by perturbation theory with r²SCAN.", "The strongest bonds set the cubic forces' share, which says little of a loosely held atom.", "The carriers' medians are weighted by the heat that each mode carries, and that of the free path needn't be the product of the other two. These medians follow whichever modes still carry the heat, so more scattering can raise them.", "Branches are counted from the lowest at each wavevector.", "The phonons' mesh has 810 wavevectors, and a listed mode's share of the heat is that of all its equivalent wavevectors together. The modes nearest Γ also stand for the longer waves that the mesh misses, so their shares, and those of the lowest frequencies, depend on the mesh. The four-phonon rates are sampled at random, so the lifetime and share of a mode that is scattered mostly that way can be far off.", "Tunnelling between branches is in the conductivity, and is left out of the shares of the heat and of the medians.", "An element's sites are numbered in the order in which the structure lists them.", "Wavevectors q are in the reciprocal axes of the conventional cell.", "The remaining notes are on the crystal's structure and ground state.", "The gap in r²SCAN+rVV10 is typically 20 to 30% too narrow, by our tests."], "caution": "Some of these results are doubtful; see the notes after them.", "values": {"conductivity_W_per_m_K": 0.98, "conductivity_by_axis_W_per_m_K": null, "isotopically_pure_conductivity_W_per_m_K": 0.98, "conductivity_in_100_nm_grains_W_per_m_K": 0.7, "frequency_below_which_heat_is_carried_in_100_nm_grains_cm-1": {"50%": 28, "90%": 116}, "percent_of_heat_by_the_lowest_three_branches_in_100_nm_grains": 56, "lattice_thermal_diffusivity_mm2_per_s": 0.82, "isochoric_heat_capacity_MJ_per_m3_K": 1.19, "heat_carriers": {"median_free_path_nm": 20, "median_speed_km_per_s": 1.3, "median_lifetime_ps": 14, "percent_of_heat_capacity_that_carries_half_the_heat": 0.77}, "frequency_below_which_heat_is_carried_cm-1": {"50%": 19, "90%": 110}, "percent_of_heat_by_frequency_cm-1": {"0 to 20": 52, "20 to 40": 20, "40 to 60": 5, "60 to 80": 5, "80 to 100": 4, "100 to 120": 9, "120 to 140": 2, "over 140": 3}, "percent_of_heat_by_branch": {"1": 16, "2": 34, "3": 18, "4": 2, "5": 2, "6": 2, "7 to 30": 25}, "modes_that_carry_the_most_heat": [{"branch": 2, "at": "q = (1/9, 0, 0)", "equivalent_wavevectors": 4, "frequency_cm-1": 8, "speed_km_per_s": 1.6, "lifetime_ps": 260, "percent_of_heat": 8.6}, {"branch": 3, "at": "q = (0, 0, 1/5)", "equivalent_wavevectors": 2, "frequency_cm-1": 15, "speed_km_per_s": 2.5, "lifetime_ps": 87, "percent_of_heat": 4.0}, {"branch": 3, "at": "q = (1/9, 0, 1/5)", "equivalent_wavevectors": 8, "frequency_cm-1": 19, "speed_km_per_s": 2.4, "lifetime_ps": 28, "percent_of_heat": 3.6}, {"branch": 3, "at": "q = (1/9, 0, 0)", "equivalent_wavevectors": 4, "frequency_cm-1": 15, "speed_km_per_s": 2.9, "lifetime_ps": 33, "percent_of_heat": 3.2}, {"branch": 2, "at": "q = (1/9, 0, 1/5)", "equivalent_wavevectors": 8, "frequency_cm-1": 13, "speed_km_per_s": 1.8, "lifetime_ps": 43, "percent_of_heat": 3.1}, {"branch": 2, "at": "q = (1/9, 1/9, 0)", "equivalent_wavevectors": 4, "frequency_cm-1": 13, "speed_km_per_s": 1.8, "lifetime_ps": 90, "percent_of_heat": 3.0}, {"branch": 2, "at": "q = (1/9, 1/9, 1/5)", "equivalent_wavevectors": 8, "frequency_cm-1": 16, "speed_km_per_s": 1.6, "lifetime_ps": 45, "percent_of_heat": 2.4}, {"branch": 1, "at": "q = (1/9, 0, 1/5)", "equivalent_wavevectors": 8, "frequency_cm-1": 8, "speed_km_per_s": 1.2, "lifetime_ps": 61, "percent_of_heat": 2.2}], "heat_capacity_weighted_anharmonic_linewidth_percent_of_frequency": 3.2, "that_linewidth_without_four_phonon_scattering_percent": 1.4, "cubic_forces_at_classical_thermal_displacements_percent_of_harmonic": 21, "four_phonon_percent_of_heat_carrying_phonons_scattering": 36, "tunnelling_percent_of_conductivity": 9}, "measured": ["Measured on In2Se3 (α): thermal conductivity 1.05 W/(m K) (300 K)."], "structure": {"cell": {"a": 7.512, "c": 11.767}, "sites": [["In", "8b", 0, 0.2358, 0], ["Se", "4a", 0, 0, 0.616], ["Se", "8b", 0, 0.2417, 0.2204]], "relaxed_in": "r²SCAN+rVV10", "starting_structure": "a calculated one from the Alexandria database"}, "ground_state": {"method": "r²SCAN+rVV10", "program": "dft", "energy_above_hull_meV_per_atom": 46, "magnetic_order": "none"}, "notes_on_the_results": {"notes": ["The values by direction aren't settled, since the mesh of phonons is too coarse for them.", "The conductivity would be 77% higher without four-phonon scattering, and unchanged in the relaxation-time approximation. The rise without four-phonon scattering is more than those collisions' share suggests, partly since it rests on modes with little other scattering, which are sampled coarsely.", "Our own correction for the longest sound waves, which phono3py's mesh samples poorly, gives 13% of the conductivity.", "The grains' walls are taken to scatter every phonon. The conductivity in grains includes 0.09 W/(m K) of tunnelling, which was calculated again with the walls' scattering added to the modes' widths.", "Tunnelling isn't calculated again for the mean values without four-phonon scattering and with one isotope of each element, but is held at 0.09 W/(m K).", "By the fitted force constants, the lowest optical mode at Γ is 29 cm⁻¹, moving the atoms mostly perpendicular to c, with 61% of its kinetic energy on In and 39% on Se (39% on Se2); and the lowest mode of the waves that double the cell, at q = (1/2, 0, 1/2), is 12 cm⁻¹, moving the atoms mostly perpendicular to c, with 59% of its kinetic energy on Se (31% on Se2 and 28% on Se1) and 41% on In. Under 40 cm⁻¹ the fit can be off by tens of cm⁻¹, and can hide a weak instability. A mode can be low because its atoms are heavy, so these shares needn't show which atom is held most loosely.", "A separate calculation of its harmonic spectrum, by frozen waves, found no imaginary mode at its own wavevectors.", "The remaining notes are on the crystal's structure and ground state.", "The crystal lies 46 meV per atom above another structure of this formula, one built by analogy with a form of In₂S₃, in space group I4_1/amd.", "Another structure of this formula, a measured one (COD 2106380) in space group P6_1, lies 42 meV per atom below the crystal."]}, "run_times": {"this_property": ["Drawing of randomly displaced supercells: 1 s on 4 vCPUs (AMD EPYC).", "r²SCAN+rVV10 single point, 122 runs: from 7 s (30 atoms, 6 k-points) to 33 s (50 atoms, 12 k-points) on 16 vCPUs, summing to 33 min.", "r²SCAN+rVV10 single point, 10 runs (30 atoms, 4 k-points): 16 to 23 s each on 4 vCPUs (AMD EPYC), summing to 3.5 min.", "r²SCAN DFPT permittivity and Born charges with their ground state (10 atoms, 75 k-points, further k-points of its own for the field's response): 37 s on 16 vCPUs (AMD EPYC).", "phono3py and FourPhonon, phonon Boltzmann transport with three-phonon scattering and randomly sampled four-phonon processes, after a fit of force constants to given forces (10 atoms, 810 three-phonon q-points): 2.4 min on 16 vCPUs (Intel Xeon).", "Together these used 9.8 vCPU-hours."]}}